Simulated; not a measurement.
{"formula": "AgCd2AlTe4", "space_group": "I-42m", "property": "point defect", "of": {"defect": "Cr on Al's site"}, "method": {"name": "HSE06 supercell at one k-point, with the atoms held where r²SCAN+rVV10 left them after a search in PBEsol, and corrected for its size", "program": "VASP 6.6.1, with our DFT code for the band gap and the permittivities, and pydefect 0.10.1 for the correction", "known_error": "Twelve levels of V to Ni in five semiconductors, none an oxide or halide, lay 0.2 eV too near the valence band on average and up to 0.75."}, "notes": ["Charges from +3 to −3 were calculated, in a supercell of 48 atoms whose images lie 11.9 Å apart. There, at one mean-value k-point, away from Γ, VASP relaxed 37 defect structures with PBEsol, and then, with r²SCAN+rVV10, the best at each charge that the defect held. A relaxation stops, often at its first step in the second functional, once it is predicted to gain under 4 meV more in the first or 8 meV in the second, and that gain is counted. One that runs out of steps may have up to 50 meV left. The size correction (after Kumagai and Oba) uses a static permittivity of 9.9 to 10.2 by axis.", "Where Cr has a partly filled d or f shell, its levels are less sure, since its structures and spins are r²SCAN's, and a hybrid too can misplace such a shell.", "Only the nearest neighbours are listed, so longer bonds may be left out.", "The remaining notes are on the crystal's structure and ground state.", "r²SCAN+rVV10 puts Cu's and Ag's filled d levels too high, so such a compound's gap is typically 0.6 to 1.1 eV too narrow, and can close.", "With spin–orbit coupling a gap in r²SCAN+rVV10 is usually too narrow, so it needn't be nearer the real one than the gap without."], "caution": "Some of these results are doubtful; see the notes after them.", "structure": {"cell": {"a": 6.43, "c": 12.526}, "sites": [["Ag", "2a", 0, 0, 0], ["Cd", "4d", 0, 0.5, 0.25], ["Al", "2b", 0, 0, 0.5], ["Te", "8i", 0.2391, 0.2391, 0.3825]], "relaxed_in": "r²SCAN+rVV10", "starting_structure": "a calculated one, made by putting other elements into a structure from the Materials Project or the Crystallography Open Database and relaxing it with the learned potential PET-OMat"}, "values": {"host_band_gap_eV": 1.82, "stable_charges": [1, 0, -1], "transition_levels": [{"charges": "+1/0", "above_valence_band_eV": 0.07, "below_conduction_band_eV": 1.76}, {"charges": "0/-1", "above_valence_band_eV": 0.72, "below_conduction_band_eV": 1.1}]}, "ground_state": {"method": "r²SCAN+rVV10", "program": "our DFT code", "energy_above_hull_meV_per_atom": 1, "magnetic_order": "none"}, "notes_on_the_results": {"notes": ["VASP then ran HSE06 on four of the defect's structures and on the perfect cell, with the atoms held. Those are the states that were stable in r²SCAN or might become so, and the hybrid hasn't tested any other charge. The valence-band top is the perfect cell's highest level, moved by r²SCAN's step from its k-point to the true top, and the gap of 1.8 eV is HSE06's by our DFT code. These values leave out spin–orbit coupling, which narrows the ground state's gap by 0.20 eV.", "As the Fermi level rises through the gap, the defect's charge goes from +1 to 0, then −1. (+1/0) lies 0.07 eV above the valence-band top and 1.76 eV below the conduction-band bottom. (0/−1) lies 0.72 eV above the valence-band top and 1.10 eV below the conduction-band bottom.", "Counting from the valence-band top, the study from r²SCAN+rVV10's energies, in the same gap, has (+1/0) at 0.35 eV; (0/−1) at 1.05 eV.", "At a charge of +1, with two unpaired electrons and 73% of the atoms' spin on one Cr, it has 4 Te at 2.60 Å, where Al had 4 Te at 2.63 Å. At a charge of 0, with three unpaired electrons and 84% of the atoms' spin on one Cr, it has 4 Te at 2.64 Å, where Al had 4 Te at 2.63 Å. At a charge of −1, with four unpaired electrons and 94% of the atoms' spin on one Cr, it has 4 Te at 2.67 to 2.70 Å, where Al had 4 Te at 2.63 Å.", "The level (+1/0) lies so near the valence-band top that the charge +1 may not be stable."]}, "run_times": {"this_property": ["Our DFT code, r²SCAN single point, 2 runs (8 atoms): 5 s (32 k-points) and 8 s (147 k-points) on 4 vCPUs.", "Our DFT code, r²SCAN single point with band energies, 3 runs (8 atoms): from 6 s (32 k-points, bands at 3 k-points) to 9 s (75 k-points, bands at 4 k-points) on 4 vCPUs, summing to 24 s.", "Our DFT code, HSE06 single point with band energies (8 atoms, 75 k-points, bands at 1 k-point): 62 s on 16 vCPUs (AMD EPYC).", "Our DFT code, r²SCAN DFPT Γ-point phonons, permittivity and Born charges with their ground state (8 atoms, 5×5×5 k-mesh, further k-points of its own for the field's response): 63 s on 16 vCPUs (AMD EPYC).", "pydefect, finite-size charge corrections, 41 runs: 2 to 4 s each on 4 vCPUs, summing to 1.8 min.", "Its runs, timed or not, include those on the perfect crystal, and the semilocal search for the defect's structures."]}}